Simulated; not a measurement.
{"formula": "MgIr2Sn", "space_group": "P4/mmm", "property": "Mössbauer parameters", "of": {"nucleus": "119Sn"}, "method": {"name": "r²SCAN", "program": "dft", "known_error": "In our tests its isomer shifts missed 27 measured ones by 0.12 mm/s on average, and its splittings were typically a quarter off, and too large for tin(II)."}, "notes": ["The parameters are for atoms at rest. Velocities are for the γ ray of 23.87 keV. The splitting has the sign of eQVzz, for the excited level's tabulated quadrupole moment Q of −132 mb (Stone, IAEA, INDC(NDS)-0833, 2021).", "The isomer shift is against CaSnO₃ or SnO₂, from the density at the nucleus by a straight line that is fitted to the measured shifts of 27 sites. How well it ranks similar crystals hasn't been tested.", "Spin–orbit coupling is left out, which can move the gradients at and beside Ir and Sn. In our tests it moved some heavy elements' by next to nothing, and Bi's in Bi₂Se₃ by over half."], "caution": "The crystal's structure or ground state is in some doubt; see the notes after the results.", "structure": {"cell": {"a": 3.205, "c": 6.168}, "sites": [["Mg", "1a", 0, 0, 0], ["Ir", "2h", 0.5, 0.5, 0.2514], ["Sn", "1b", 0, 0, 0.5]], "relaxed_in": "r²SCAN", "starting_structure": "a calculated one from the Open Quantum Materials Database"}, "values": {"sites": {"Sn": {"isomer_shift_mm_per_s": 1.0, "quadrupole_splitting_mm_per_s": 0.31, "Vzz_1e21_V_per_m2": -3.68, "asymmetry": 0, "Vzz_axis": "along c"}}}, "ground_state": {"method": "r²SCAN", "program": "dft", "energy_above_hull_meV_per_atom": 108, "magnetic_order": "none"}, "notes_on_the_results": {"notes": ["By Löwdin's projections, Sn's valence shell holds 1.26 s and 2.85 p electrons, of which the p orbital along the axis of Vzz holds 1.05 electrons, and the two across it 0.90 each on average. These counts move charge from anions to cations, so they compare only between sites with like neighbours, and to about 0.03 electron. In our tests an imbalance of under 0.2 electron followed the gradient poorly. In a few test crystals an s electron was worth about +3.6 mm/s of shift, and a p electron −0.4.", "The remaining notes are on the crystal's structure and ground state.", "Another structure of this formula, one from the Materials Project in space group Fm-3m, lies 90 meV per atom below the crystal."]}, "run_times": {"this_property": ["r²SCAN single point with electric field gradients (4 atoms, 15,552 k-points): 31 s on 16 vCPUs (Intel Xeon).", "r²SCAN single point with electric field gradients (4 atoms, 5,832 k-points): 21 s on 4 vCPUs (Intel Xeon).", "r²SCAN single point (4 atoms, 3,388 k-points): 30 s on 4 vCPUs (Intel Xeon).", "Together these used 12 vCPU-minutes."]}}